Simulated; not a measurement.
{"formula": "EuFe2Br8", "space_group": "C2/m", "property": "band gap", "method": {"name": "HSE06, without phonons or spin–orbit coupling", "program": "our DFT code", "known_error": "In our tests on three rock-salt chalcogenides of divalent europium, HSE06's gap was 1 to 1.5 eV narrower than the measured one, and we have no test on its other compounds."}, "notes": ["Whether the gap is direct is judged in the zone of the magnetic cell, which is twice as large as the crystal's primitive cell and folds its bands.", "With divalent europium this gap depends on the code: VASP's is usually about 0.3 eV narrower than our DFT code's.", "HSE06 can hold up moments and open a false gap in a compound that is really a metal, as many with one d electron or a mixed valence are.", "HSE06 with spin–orbit coupling isn't set up here for magnets.", "The remaining notes are on the crystal's structure and ground state.", "r²SCAN can make the volume of a compound of divalent Eu 5% too small.", "Going by its formulas, the lowest mixture of competing phases holds more trivalent Eu than the crystal does. r²SCAN binds that ion too weakly, and so puts the crystal too low against that mixture, by up to about 30 meV per atom.", "r²SCAN puts europium's filled 4f states too high, so the real gap may be much wider than r²SCAN's.", "r²SCAN+U+rVV10 can choose the wrong magnetic order, or give one to a crystal that really has none."], "caution": "The crystal's structure or ground state is in some doubt; see the notes after the results.", "structure": {"cell": {"a": 13.908, "b": 7.91, "c": 6.65, "beta": 95.82}, "sites": [["Eu", "2a", 0, 0, 0], ["Fe", "4i", 0.1825, 0, 0.6336], ["Br", "4i", 0.1809, 0, 0.2742], ["Br", "4i", 0.342, 0, 0.7682], ["Br", "8j", 0.094, 0.2387, 0.7386]], "relaxed_in": "r²SCAN+U+rVV10 (U = 2.5 eV on Fe)", "starting_structure": "a guess, made by putting other elements into another crystal's structure, and relaxing or resizing it with learned potentials"}, "values": {"band_gap_eV": 1.25, "gap_type": "direct", "least_direct_gap_eV": 1.25, "band_gap_with_spin_orbit_eV": null, "sizes_of_the_largest_moments_within_atomic_spheres_μB": {"Eu": 6.84, "Fe": 3.9, "Br": 0.17}}, "ground_state": {"method": "r²SCAN+U+rVV10", "program": "our DFT code", "energy_above_hull_meV_per_atom": 74, "band_gap_eV": 0.11, "magnetic_order": "antiferromagnetic"}, "notes_on_the_results": {"notes": ["The remaining notes are on the crystal's structure and ground state.", "The crystal's relaxation moved far from the starting structure."]}, "run_times": {"this_property": ["Our DFT code, HSE06 single point with band energies, 2 runs (22 atoms, 18 k-points, bands at 7 k-points, spin-polarised): 48 to 61 s each on 32 vCPUs (Intel Xeon)."]}}